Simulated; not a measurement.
{"formula": "Cd4TeSe3", "space_group": "Pmm2", "property": "relaxed structure and formation energy", "method": {"name": "r²SCAN+rVV10", "program": "dft", "known_error": "On compounds with a large volume per atom in our tests, it missed measured formation enthalpies by 0.06 eV per atom and volumes by 1.7% on average. Its competing phases and elements may have used any of our builds. Put on one zero, their energies agreed within 0.13 meV per atom in nine of ten, but about one magnetic run in fifty ended in another state."}, "notes": ["A learned potential took the relaxation's first steps, and DFT finished it. No distortion of lower symmetry was looked for, except any that an order of spins or orbitals brings, so the crystal may be unstable against one.", "The values with spin–orbit coupling rest on a further run, with no atom moved. All the others leave it out.", "The hull is built from a list of measured and predicted phases of these elements, in the same method. Most of those were relaxed by a learned potential and then loosely by DFT, which in a few left the potential's cell as it was.", "A label such as Cd1 counts that element's sites, in the structure's order.", "The formation energy is relative to hcp Cd, trigonal Te and trigonal Se.", "Our list of phases has no other structure of this formula, so none was compared.", "The relaxed crystal is itself among the listed phases, one from the Materials Project.", "Without spin–orbit coupling, a narrow gap in r²SCAN+rVV10 of a compound of Sb, Te, Hg or Tl can be too wide as well as too narrow.", "With spin–orbit coupling a gap in r²SCAN+rVV10 is usually too narrow, so it needn't be nearer the real one than the gap without."], "values": {"formation_energy_eV_per_atom": -0.665, "energy_above_hull_meV_per_atom": 8, "cohesive_energy_eV_per_atom": 2.66, "band_gap_eV": 0.83, "gap_is_direct": true, "least_direct_gap_eV": 0.83, "density_g_per_cm3": 5.66, "volume_Å3_per_atom": 29.84, "magnetic_order": "none", "formation_energy_with_spin_orbit_eV_per_atom": -0.662, "band_gap_with_spin_orbit_eV": 0.71, "least_direct_gap_with_spin_orbit_eV": 0.71, "dimensions_of_bonding": 3, "is_polar": true, "nearest_neighbours_Å": {"Cd–Se": 2.64, "Cd–Te": 2.79}, "neighbours": {"Cd1": "2 Se at 2.65 Å and 2 Te at 2.79 Å [CdSe₂Te₂ tetrahedron, angles 104 to 118°]", "Cd2": "4 Se (2 at 2.65 and 2 at 2.66 Å) [CdSe₄ tetrahedron, angles 106 to 112°]", "Cd3": "3 Se (1 at 2.64 and 2 at 2.65 Å) and 1 Te at 2.80 Å [CdSe₃Te tetrahedron]", "Te": "4 Cd (2 at 2.79 and 2 at 2.80 Å)", "Se1": "4 Cd (2 at 2.64 and 2 at 2.65 Å)", "Se2": "4 Cd (3 at 2.65 and 1 at 2.66 Å)"}, "lowest_mixture_of_other_formulas": [{"formula": "CdSe", "space_group": "P6_3mc", "share_of_atoms": 0.75, "formation_energy_eV_per_atom": -0.726, "structure_is_from": "the Materials Project"}, {"formula": "CdTe", "space_group": "F-43m", "share_of_atoms": 0.25, "formation_energy_eV_per_atom": -0.517, "structure_is_from": "the Materials Project"}], "energy_above_that_mixture_meV_per_atom": 8}, "structure": {"cell": {"a": 4.391, "b": 8.786, "c": 6.187}, "sites": [["Cd", "1a", 0, 0, 0], ["Cd", "1b", 0, 0.5, 0.038], ["Cd", "2h", 0.5, 0.2616, 0.5377], ["Te", "1c", 0.5, 0, 0.2792], ["Se", "1d", 0.5, 0.5, 0.278], ["Se", "2g", 0, 0.2585, 0.7789]], "relaxed_in": "r²SCAN+rVV10", "before_relaxation": {"source": "a calculated one from the Materials Project", "space_group": "Pmm2", "cell": {"a": 4.469, "b": 8.961, "c": 6.268}, "sites": [["Cd", "1a", 0, 0, 0], ["Cd", "1b", 0, 0.5, 0.0265], ["Cd", "2h", 0.5, 0.2617, 0.5303], ["Te", "1c", 0.5, 0, 0.275], ["Se", "1d", 0.5, 0.5, 0.2702], ["Se", "2g", 0, 0.2568, 0.7722]]}}, "notes_on_the_results": {"notes": ["Through its 2 Te and 2 Se, Cd1 shares corners with 12 Cd (Cd–Se/Te–Cd 104 to 112°). Through its 4 Se, Cd2 shares corners with 12 Cd (Cd–Se–Cd 109 to 112°). Through its 1 Te and 3 Se, Cd3 shares corners with 12 Cd (Cd–Se/Te–Cd 105 to 112°).", "No moments survive from a start with parallel spins.", "The band gap is direct, at Γ."]}, "run_times": {"relaxation_and_ground_state": ["The learned potential PET-MAD, first guess at the structure, which DFT may not use (8 atoms): 10 s on 4 vCPUs (AMD EPYC).", "r²SCAN+rVV10 single point, 4 runs (8 atoms): from 10 s (48 k-points) to 19 s (144 k-points) on 4 vCPUs, summing to 56 s.", "r²SCAN+rVV10 relaxation (8 atoms, 80 k-points, 5 steps): 21 s on 4 vCPUs (Intel Xeon 6975P-C).", "r²SCAN+rVV10 single point with band energies (8 atoms, 96 k-points, bands at 126 k-points): 31 s on 4 vCPUs (Intel Xeon 6975P-C).", "r²SCAN+rVV10 single point with band energies (8 atoms, 96 k-points, bands at 10 k-points): 3 s on one H100 GPU.", "r²SCAN+rVV10+SOC single point with band energies (8 atoms, 48 k-points, bands at 12 k-points): 23 s on 16 vCPUs (AMD EPYC).", "r²SCAN+rVV10+SOC single point with band energies (8 atoms, 48 k-points, with a search for the band edges over many further k-points): 46 s on 4 vCPUs (Intel Xeon 6975P-C).", "Together these used 17 vCPU-minutes and 3 s of an H100."]}}